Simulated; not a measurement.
{"formula": "La2NiPd3Ga4", "space_group": "P-4m2", "property": "orbital make-up of the electronic states", "method": {"name": "r²SCAN, with Löwdin's projections of the states", "program": "our DFT code", "known_error": "In our tests on 61 crystals, our DFT code and VASP agreed within 0.05 eV on a centre and 1 point on a share nine times in ten, but another choice of orbitals often changes a share by 10 to 60% of itself, and typically moves a centre by 0.1 eV, or by 0.3 for an early metal's d and 0.7 for a metal's p."}, "notes": ["Our DFT code projects the states on free atoms' orbitals, made orthogonal by Löwdin's method, and our own script averages over energy, so counts and shares are approximate.", "A shell's centre is the mean energy of the middle 80% of its filled states, over all its element's atoms, and its marks are the means around their 10% and 90% points. Its count includes its share of the bonds, so a formally empty shell has one too.", "Energies are from the Fermi level, and states are counted down to −12 eV, or −17 for La 5d, Ga 4s and Ga 4p. A shell may have gaps between its marks, so its centre is a mean and needn't be a level. Weight in a distant band can pull a mark far out, and the centre too.", "Densities of states are of both spins, and are converged to about 5%, except beside narrow peaks and in dips. Those at the Fermi level are averaged over about 0.1 eV, so beside a steep edge they take in its tail.", "The rest of the states lies in shells that aren't named, such as most elements' outer s, or in no orbital, as between the atoms. Most metals' empty p shells aren't projected on, so their neighbours' counts and shares take in part of that weight.", "The d shell of La is wide enough to take in part of the neighbours' states, so its weight in the filled states and at the Fermi level can be too high.", "The f shell of La is empty in the free atom, so its count is mixed in from other states, and its weight in the filled states and at the Fermi level depends much on the projection."], "structure": {"cell": {"a": 4.407, "c": 9.853}, "sites": [["La", "2g", 0, 0.5, 0.2438], ["Ni", "1a", 0, 0, 0], ["Pd", "1b", 0.5, 0.5, 0], ["Pd", "2g", 0, 0.5, 0.6315], ["Ga", "1c", 0.5, 0.5, 0.5], ["Ga", "1d", 0, 0, 0.5], ["Ga", "2g", 0, 0.5, 0.8864]], "relaxed_in": "r²SCAN", "starting_structure": "a calculated one from the Alexandria database"}, "values": {"filled_shells": {"La 5d": {"electrons_per_atom": 2.0, "centre_eV": -2.52, "lower_mark_eV": -6.8, "upper_mark_eV": -0.3}, "La 4f": {"electrons_per_atom": 0.2, "centre_eV": -1.83, "lower_mark_eV": -4.7, "upper_mark_eV": -0.2}, "Ni 3d": {"electrons_per_atom": 8.9, "centre_eV": -1.68, "lower_mark_eV": -2.5, "upper_mark_eV": -0.8}, "Pd 4d": {"electrons_per_atom": 9.2, "centre_eV": -3.56, "lower_mark_eV": -4.8, "upper_mark_eV": -2.3}, "Ga 4s": {"electrons_per_atom": 1.2, "centre_eV": -6.59, "lower_mark_eV": -8.3, "upper_mark_eV": -1.8}, "Ga 4p": {"electrons_per_atom": 2.1, "centre_eV": -2.66, "lower_mark_eV": -5.6, "upper_mark_eV": -0.4}}, "states_at_the_fermi_level_per_eV_per_atom": 0.63, "mean_states_per_eV_per_atom_in_ranges_from_the_fermi_level": {"−1.5 to 0 eV": 0.6, "−0.3 to 0 eV": 0.6, "0 to 0.3 eV": 0.67, "0 to 1.5 eV": 0.53}, "shares_at_the_fermi_level_percent": {"Ga 4p": 39, "La 5d": 27, "Ni 3d": 11, "Pd 4d": 10, "Ga 4s": 3, "La 4f": 3, "the rest": 6}, "states_at_the_fermi_level_per_eV_per_atom_of_its_element": {"La 5d": 0.87, "La 4f": 0.09, "Ni 3d": 0.71, "Pd 4d": 0.21, "Ga 4s": 0.052, "Ga 4p": 0.62}}, "ground_state": {"method": "r²SCAN", "program": "our DFT code", "energy_above_hull_meV_per_atom": 16, "magnetic_order": "none"}, "notes_on_the_results": {"notes": ["Within 1.5 eV of the Fermi level the density of states, per eV and atom and averaged over about 0.1 eV, is highest (1.15) at the lower end of that range. Within 1.5 eV of the Fermi level it is lowest (0.39) at +1.40 eV."]}, "run_times": {"this_property": ["Our DFT code, r²SCAN single point with density of states (10 atoms, 256 k-points, 1,575-point k-mesh for the density of states): 31 s on 16 vCPUs (AMD EPYC)."]}}